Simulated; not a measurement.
{"formula": "Tl2V8O21", "space_group": "C2/m", "property": "electric field gradients and quadrupole couplings", "method": {"name": "r²SCAN", "program": "dft", "known_error": "In our tests on 74 crystals, 83 quadrupole couplings of various elements lay typically 10% from the measured ones, and within 25% four times in five, though small ones can be far off."}, "notes": ["The gradients are for atoms at rest. Vzz is the tensor's principal value of largest size. A coupling is the size of eQVzz/h, for the isotope's tabulated quadrupole moment Q (Stone, IAEA, INDC(NDS)-0833, 2021). A site's number counts its element's sites in the structure's order.", "Spin–orbit coupling is left out, which can move the gradients at and beside Tl. In our tests it moved some heavy elements' by next to nothing, and Bi's in Bi₂Se₃ by over half.", "We haven't compared a gradient at Tl with measurement, so the known error doesn't cover it.", "The remaining notes are on the crystal's structure and ground state.", "The gap in r²SCAN is typically 20 to 30% too narrow, by our tests."], "caution": "Some of these results are doubtful; see the notes after them.", "structure": {"cell": {"a": 15.276, "b": 3.547, "c": 14.994, "beta": 90.26}, "sites": [["Tl", "4i", 0.4738, 0, 0.6869], ["V", "4i", 0.0912, 0, 0.927], ["V", "4i", 0.1702, 0, 0.5246], ["V", "4i", 0.1915, 0, 0.732], ["V", "4i", 0.3114, 0, 0.9273], ["O", "2a", 0, 0, 0], ["O", "4i", 0.0485, 0, 0.8291], ["O", "4i", 0.0951, 0, 0.45], ["O", "4i", 0.1173, 0, 0.6267], ["O", "4i", 0.1941, 0, 0.034], ["O", "4i", 0.2153, 0, 0.8601], ["O", "4i", 0.2858, 0, 0.6882], ["O", "4i", 0.2894, 0, 0.4701], ["O", "4i", 0.3358, 0, 0.2577], ["O", "4i", 0.3816, 0, 0.0472], ["O", "4i", 0.388, 0, 0.8568]], "relaxed_in": "r²SCAN", "starting_structure": "a calculated one from the Materials Project"}, "values": {"sites": {"Tl": {"Vzz_1e21_V_per_m2": 5.57, "asymmetry": 0.8}, "V1": {"Vzz_1e21_V_per_m2": 4.65, "asymmetry": 0.53, "Vzz_axis": "at 75° to its shortest bond (to O)", "isotope": "51V", "quadrupole_coupling_size_MHz": 5.85, "highest_NQR_line_MHz": 1.22}, "V2": {"Vzz_1e21_V_per_m2": -1.77, "asymmetry": 0.51, "Vzz_axis": "towards a neighbouring O", "isotope": "51V", "quadrupole_coupling_size_MHz": 2.22, "highest_NQR_line_MHz": 0.464}, "V3": {"Vzz_1e21_V_per_m2": -6.2, "asymmetry": 0.33, "Vzz_axis": "along b", "isotope": "51V", "quadrupole_coupling_size_MHz": 7.79, "highest_NQR_line_MHz": 1.65}, "V4": {"Vzz_1e21_V_per_m2": 2.13, "asymmetry": 0.05, "Vzz_axis": "at 68° to its shortest bond (to O)", "isotope": "51V", "quadrupole_coupling_size_MHz": 2.68, "highest_NQR_line_MHz": 0.573}, "O1": {"Vzz_1e21_V_per_m2": 4.3, "asymmetry": 0.91, "isotope": "17O", "quadrupole_coupling_size_MHz": 2.66, "highest_NQR_line_MHz": 0.714}, "O2": {"Vzz_1e21_V_per_m2": -1.57, "asymmetry": 0.61, "isotope": "17O", "quadrupole_coupling_size_MHz": 0.971, "highest_NQR_line_MHz": 0.274}, "O3": {"Vzz_1e21_V_per_m2": -1.77, "asymmetry": 0.73, "isotope": "17O", "quadrupole_coupling_size_MHz": 1.09, "highest_NQR_line_MHz": 0.302}, "O4": {"Vzz_1e21_V_per_m2": 2.13, "asymmetry": 0.93, "isotope": "17O", "quadrupole_coupling_size_MHz": 1.32, "highest_NQR_line_MHz": 0.352}, "O5": {"Vzz_1e21_V_per_m2": 5.11, "asymmetry": 0.4, "isotope": "17O", "quadrupole_coupling_size_MHz": 3.16, "highest_NQR_line_MHz": 0.921}, "O6": {"Vzz_1e21_V_per_m2": 2.25, "asymmetry": 0.62, "isotope": "17O", "quadrupole_coupling_size_MHz": 1.39, "highest_NQR_line_MHz": 0.393}, "O7": {"Vzz_1e21_V_per_m2": 3.29, "asymmetry": 0.42, "isotope": "17O", "quadrupole_coupling_size_MHz": 2.04, "highest_NQR_line_MHz": 0.592}, "O8": {"Vzz_1e21_V_per_m2": -4.77, "asymmetry": 0.81, "isotope": "17O", "quadrupole_coupling_size_MHz": 2.95, "highest_NQR_line_MHz": 0.806}, "O9": {"Vzz_1e21_V_per_m2": -5.55, "asymmetry": 0.49, "isotope": "17O", "quadrupole_coupling_size_MHz": 3.44, "highest_NQR_line_MHz": 0.989}, "O10": {"Vzz_1e21_V_per_m2": 4.42, "asymmetry": 0.68, "isotope": "17O", "quadrupole_coupling_size_MHz": 2.74, "highest_NQR_line_MHz": 0.764}, "O11": {"Vzz_1e21_V_per_m2": -1.91, "asymmetry": 0.27, "isotope": "17O", "quadrupole_coupling_size_MHz": 1.18, "highest_NQR_line_MHz": 0.35}}}, "ground_state": {"method": "r²SCAN", "program": "dft", "energy_above_hull_meV_per_atom": 9, "magnetic_order": "none"}, "notes_on_the_results": {"notes": ["By Löwdin's projections, V1's d orbitals hold 3.19 electrons, and dxy + dx²−y² − (dxz + dyz)/2 − dz² is +0.13, with z along the axis of Vzz; V3's d orbitals hold 3.20 electrons, and dxy + dx²−y² − (dxz + dyz)/2 − dz² is +0.05, with z along the axis of Vzz; V4's d orbitals hold 3.22 electrons, and dxy + dx²−y² − (dxz + dyz)/2 − dz² is +0.10, with z along the axis of Vzz. These counts move charge from anions to cations, so they compare only between sites with like neighbours, and to about 0.03 electron. A positive imbalance makes Vzz more positive, but uneven p orbitals, which aren't counted, often outweigh it.", "Where the asymmetry is near 1, Vzz's sign and axis say little."]}, "run_times": {"this_property": ["r²SCAN single point with electric field gradients (31 atoms, 96 k-points): 20 s on 16 vCPUs (AMD EPYC).", "r²SCAN single point (31 atoms, 96 k-points): 32 s on 16 vCPUs (AMD EPYC).", "Together these used 14 vCPU-minutes."]}}